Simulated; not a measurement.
{"formula": "LiMnPO4", "space_group": "Pnma", "property": "relaxed structure and ground state", "method": {"name": "r²SCAN+D4", "program": "dft", "in_general": "The crystal is relaxed with density functional theory in a plane-wave PAW code, using r²SCAN+D4, with spin. That is r²SCAN, a meta-GGA functional, with the D4 correction for dispersion forces. DFT starts from a learned potential's guess (PET-MAD or PET-OMat) where that lies near the starting structure, and from the starting structure too where the guess goes far. A few collinear magnetic orders are tried wherever a moment survives, and the relaxation keeps the starting symmetry unless such an order lowers it. All this is at 0 K, for perfectly ordered crystals, without zero-point energy, spin–orbit coupling or a Hubbard U. D4 adds an attraction between pairs of atoms, whose strength goes by their elements, their numbers of neighbours and their estimated charges, and a term for triples. For many elements the pairs' strength can change abruptly with the number of neighbours, which put steps of up to 40 meV per atom in the energies of their measured crystals as we scaled the cells. Such steps turned up with Be, Na, Mg, K, Ca, Cr, Mn, Fe, Co, Ni, Rb, Sr, Tc, Ru, Pd, In, Sn, Cs, Ba, Eu, Re, Os, Tl and Pb, though seldom with some of them. Smaller ones, of up to about 7 meV per atom, also turned up with some of the other elements, most often Mo and W."}, "notes": ["The dispersion term of r²SCAN+D4 can change abruptly with an atom's number of neighbours. As we scaled measured crystals' cells, this put steps of up to 36 meV per atom in the energies of some with Mn. We didn't check this crystal or its elements' references for such a step. One could make its cell and energy wrong."], "structure": {"cell": {"a": 10.367, "b": 6.077, "c": 4.702}, "sites": [["Li", "4a", 0, 0, 0], ["Mn", "4c", 0.2192, 0.25, 0.4689], ["P", "4c", 0.4093, 0.25, 0.9093], ["O", "4c", 0.0469, 0.25, 0.7152], ["O", "4c", 0.4062, 0.25, 0.2332], ["O", "8d", 0.1607, 0.5482, 0.2766]], "relaxed_in": "r²SCAN+D4", "starting_structure": "a measured one from the Crystallography Open Database", "before_relaxation": {"space_group": "Pnma", "cell": {"a": 10.46, "b": 6.1, "c": 4.744}, "sites": [["Li", "4a", 0, 0, 0], ["Mn", "4c", 0.2183, 0.25, 0.4719], ["P", "4c", 0.4077, 0.25, 0.9081], ["O", "4c", 0.0439, 0.25, 0.7073], ["O", "4c", 0.4032, 0.25, 0.2336], ["O", "8d", 0.1609, 0.5492, 0.2781]]}}, "values": {"volume_Å3_per_atom": 10.58, "density_g_per_cm3": 3.52, "formation_energy_eV_per_atom": -2.474, "band_gap_eV": 3.54, "least_direct_gap_eV": 3.7, "magnetic_order": "antiferromagnetic", "net_spin_moment_μB_per_formula_unit": 0.0, "largest_atomic_spin_moment_μB": 4.19}, "measured": ["Measured at an unlisted temperature: a = 10.460 Å, b = 6.100 Å and c = 4.744 Å (Geller and Durand, Acta Crystallographica, 1960; COD 9011037). The relaxed volume is 2.1% smaller. In the measured cell, the relaxed fractional coordinates put every atom within 0.05 Å of its measured place."], "notes_on_the_results": {"notes": ["Relaxed LiMnPO₄: space group Pnma, 28 atoms in the primitive cell, 10.58 Å³ per atom, 3.52 g/cm³", "Neighbours: Li has 6 O (2 at 2.08, 2 at 2.13 and 2 at 2.20 Å) [LiO₆ octahedron, angles 72 to 108°]. Mn has 6 O at 2.11 to 2.27 Å [MnO₆ octahedron, angles 65 to 118°]. P has 4 O (1 at 1.52, 1 at 1.54 and 2 at 1.56 Å). O1 has 1 P at 1.54 Å, 2 Li at 2.08 Å and 1 Mn at 2.13 Å. O2 has 1 P at 1.52 Å, 2 Li at 2.20 Å and 1 Mn at 2.23 Å. O3 has 1 P at 1.56 Å, 2 Mn at 2.11 and 2.27 Å and 1 Li at 2.13 Å. The shortest Li–Li distance is 3.04 Å, Li–Mn 3.29 Å and Mn–Mn 3.89 Å.", "Formation energy: −2.474 eV per atom, from bcc Li (space group Im-3m), antiferromagnetic δ-Mn (space group Im-3m, not its usual form), black P (space group Cmce; measured enthalpies usually start from red P or else from white P, which lies higher) and O₂ molecules.", "Magnetism: antiferromagnetic, with no net moment. Spins are opposed in all of the Mn–Mn pairs at 3.89 Å and in none at 4.70 Å. The spins form alternating (010) layers, 3.0 Å apart. The moments within atomic spheres, whose radii are about 0.4 of each atom's shortest bond and so grow with it, are Mn ±4.19 μB.", "This is the lowest state found from 13 collinear starts. On the structure relaxed from parallel spins, rougher runs with fewer k-points give the states these energies in meV per Mn, by the share of Mn–Mn pairs that are opposed: this order (all at 3.89 Å, none at 4.70 Å and all at 5.48 Å), −22; all at 3.89 Å, none at 4.70 Å and none at 5.48 Å, −19.0; half at 3.89 Å, all at 4.70 Å and all at 5.48 Å, −13.0; half at 3.89 Å, none at 4.70 Å and half at 5.48 Å, −13.0; parallel, 0. With the full k-points, and relaxed only where that promised a gain, this state lies 22 meV per Mn below parallel spins. Relaxing this order promised next to no gain, so its structure is the one to which the parallel start relaxed. The list leaves out further states, from −13.0 up.", "Band gap (r²SCAN+D4): 3.54 eV, indirect, from the zone-boundary point k = (0, 0.5, 0) to Γ. The least direct gap is 3.70 eV, at Γ. Here k is in the reciprocal axes of the conventional cell."]}, "run_times": {"this_calculation": ["The learned potential PET-OMat, first guess at the structure, which DFT may not use (28 atoms): 9 s on 4 vCPUs (AMD EPYC).", "r²SCAN+D4 single point, 10 runs (28 atoms, spin-polarised): from 14 s to 20 s (both of those: 24 k-points, light settings) on 4 vCPUs (AMD EPYC), summing to 2.8 min.", "r²SCAN+D4 single point, 10 runs (spin-polarised): from 7 s (56 atoms, 12 k-points, light settings) to 18 s (56 atoms, 15 k-points, light settings) on 16 vCPUs, summing to 1.8 min.", "r²SCAN+D4 relaxation (28 atoms, 36 k-points, spin-polarised, 6 steps): 9 s on 16 vCPUs (AMD EPYC).", "r²SCAN+D4 single point with band energies, 3 runs (28 atoms, 126 k-points, spin-polarised): from 18 s (bands at 7 k-points) to 76 s (bands at 15 k-points) on 16 vCPUs (AMD EPYC), summing to 2.0 min.", "Together these used 76 vCPU-minutes."]}}